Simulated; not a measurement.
{"formula": "Cs2AgF4", "space_group": "Cmce", "property": "electric field gradients and quadrupole couplings", "method": {"name": "r²SCAN", "program": "dft", "known_error": "In our tests on 74 crystals, none a known magnet or with a U, 83 quadrupole couplings lay typically 10% from the measured ones, but small ones can be far off, and in four salts with nearly degenerate d orbitals Fe's Mössbauer splittings were mostly 1.6 to 3 times too large."}, "notes": ["The gradients are for atoms at rest. Vzz is the tensor's principal value of largest size. A coupling is the size of eQVzz/h, for the isotope's tabulated quadrupole moment Q (Stone, IAEA, INDC(NDS)-0833, 2021). A site's number counts its element's sites in the structure's order.", "The gradients are those of the magnetic state, whose order, uneven filling of the orbitals or slight distortion can give a site a gradient or an asymmetry that the structure's symmetry forbids. Where it makes a site's atoms differ, the largest is given. An NQR line leaves out the hyperfine field of that order, which would split it.", "The remaining notes are on the crystal's structure and ground state.", "r²SCAN can choose the wrong magnetic order, or give one to a crystal that really has none."], "caution": "The crystal's structure or ground state is in some doubt; see the notes after the results.", "structure": {"cell": {"a": 14.309, "b": 6.45, "c": 6.45}, "sites": [["Cs", "8d", 0.3571, 0, 0], ["Ag", "4a", 0, 0, 0], ["F", "8d", 0.1491, 0, 0], ["F", "8f", 0, 0.2307, 0.2307]], "relaxed_in": "r²SCAN", "starting_structure": "a calculated one from the Materials Project"}, "values": {"sites": {"Cs": {"Vzz_1e21_V_per_m2": -1.62, "asymmetry": 0.0, "Vzz_axis": "along a (towards a neighbouring F)", "isotope": "133Cs", "quadrupole_coupling_size_MHz": 0.134, "highest_NQR_line_MHz": 0.029}, "Ag": {"Vzz_1e21_V_per_m2": -11.3, "asymmetry": 0.08}, "F1": {"Vzz_1e21_V_per_m2": 9.63, "asymmetry": 0.04}, "F2": {"Vzz_1e21_V_per_m2": 11.8, "asymmetry": 0.05}}}, "ground_state": {"method": "r²SCAN", "program": "dft", "energy_above_hull_meV_per_atom": 0, "magnetic_order": "ferromagnetic", "kind_of_order_is_decided_in_this_method": false}, "notes_on_the_results": {"notes": ["The remaining notes are on the crystal's structure and ground state.", "The magnetic order is undecided, since the lowest states are too close to rank with confidence.", "Without a U, the gap in r²SCAN of a compound with moments on an open d shell can be several times too narrow."]}, "run_times": {"this_property": ["r²SCAN single point with electric field gradients (14 atoms, 128 k-points, spin-polarised): 17 s on 16 vCPUs (AMD EPYC)."]}}